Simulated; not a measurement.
{"title": "A matched pair for the selective deposition of HfO₂: Hf(NMe₂)₄, with nPrCOOH as the inhibitor, on W(110) and on Si₃N₄", "precursor": "Hf(NMe₂)₄ [tetrakis(dimethylamido)hafnium]", "inhibitor": "nPrCOOH [butanoic acid]", "co-reactant": "H₂O [water]", "series": ["Selective deposition: each precursor, after nPrCOOH [butanoic acid], on two surfaces. The first is bare W(110), and the second is amorphous Si₃N₄ with 4.3 NH₂ and 4.3 NH per nm²", "Selective deposition: Hf(NMe₂)₄ [tetrakis(dimethylamido)hafnium], after each inhibitor, on two surfaces. The first is bare W(110), and the second is amorphous Si₃N₄ with 4.3 NH₂ and 4.3 NH per nm²"], "method": "Plane-wave PAW DFT, on periodic slabs. Learned potentials quenched any glass and proposed the poses and paths, and r²SCAN+rVV10 refined the lowest, so it gives the structures, bond lengths and charges. The other functionals' energies are single points on those structures, with hybrids only where the slab has a gap. A lower pose or path may exist, and only a few sorts of first reaction were searched. On a layer those were up to three sorts at what is left of the surface, and one attack on the inhibitor.", "known_errors": "Such calculations failed our test of whether they predict a measured selectivity. A kinetic rule, which we fixed beforehand, turned their energies into a call of growth on one surface, on the other, or with no selectivity. It was right for 22 of 50 published cases (44%), where always saying “no selectivity” is right for 25. Of the 25 selective cases it got 6 and had 3 backwards, and it called 9 of the other 25 selective. Where all the functionals agreed it was right for 19 of 38. On 24 further cases it got 11, as does that same guess. This tests the slabs, the energies and that rule together, and says nothing of any one energy's accuracy. The simpler comparisons of rates that are given here weren't tested themselves, and neither they nor the methods' agreement should be read as a forecast of whether or where a film grows. Each surface is one small, ideal patch, which is taken to stay as it is. A rate is that of the most reactive site that was found, however scarce, so a face with few such sites can seem as reactive as one with many. Steps, grain boundaries, dirt, later reactions, the precursor's decomposition in the gas and the growth of nuclei are left out, so a ratio of first steps' rates isn't a film's selectivity. This method's transition states missed our check against measurements: r²SCAN+rVV10 put 18 of 19, mostly of small molecules on silicon and metals, lower against the gas than experiments do, and was off by 0.38 eV on average (76% of their mean size, or 3.7 decades in a rate at 250 °C), and rev-vdW-DF2 by 0.30 eV (59%). A second check judged r²SCAN+rVV10's mean errors by pass marks that we fixed beforehand. Its measurements are mostly of small molecules, and its desorptions mostly of weakly bound ones, near 200 K. The 55 free-energy barriers to desorption from metals were 22% off, mostly too high, which passes, but is no better than guessing one value for all (rev-vdW-DF2 was 30% off, mostly too low, and misses). Without Au and Ag r²SCAN+rVV10's error is 32%, which would miss. The 31 on bare oxides and graphite were 18% off, which passes (rev-vdW-DF2 was 29% off, and misses). The 20 prefactors of desorption were 1.5 decades off, mostly too high, which only just passes, but is no better than guessing one value for all. The 16 free-energy barriers to a first reaction on metals were 26% off, mostly too low, which misses (rev-vdW-DF2 was 26% off, mostly too low, and misses). The 14 free-energy barriers to a layer's decomposition on metals were 51% off, mostly too high, which misses, and is no better than guessing one value for all (rev-vdW-DF2 was 50% off, and misses). The worst was four times too high, in a perfect layer that left its fragments no free site, and 3 more layers gave no value. The 10 chances that a precursor reacts at a collision were 4.2 decades off, too high in 8, which misses, and is no better than guessing one value for all (rev-vdW-DF2 was 4.0 decades off, too high in 8, and misses). About half of those references are our estimates from the dose that saturates a face, whereas the calculation is for its best site. The 12 chances that H₂ or CH₄ reacts at a collision with a metal were 1.6 decades off, too high in 12, which passes (rev-vdW-DF2 was 1.0 decades off, too high in 10, and passes). The 43 full layers' densities were 27% off, which misses. On metals the outcome was right for 42 of 43 molecules that react on heating, and 18 of 27 that leave whole, which misses. Another 5 of its slowest cases hadn't ended. No rate was checked for a precursor of Mo, Ru or Hf, on a native oxide, or for any precursor on a layer. The Si₃N₄ slab isn't in its lowest form. The values here count from the slab as it was prepared, unless they say otherwise.", "definitions": "Energies are electronic ones, in eV, with no zero-point term. A binding energy, a top and a reaction energy count from the surface and the molecule apart, and are negative where they lie lower. A reaction's top is its highest saddle, or what stands in for one, and its products may lie higher still. Its barrier is that top above the whole molecule's bound state, as it's given. No barrier was searched between that state and the gas or a path's start, so the desorption barrier is taken as the binding's size. A reaction's values are those of the site where its path was followed, and its product may lie lower at another. A table of the fastest reaction's rates takes each method's own fastest at each temperature. But on a layer each reaction's way in from the gas was followed too, and gives the top where it's the harder step. A layer's loss counts from the intact layer, with any co-reactant apart. It's that of one of the better-held molecules, so a weaker one may go sooner, and the last ones later. A method that has no value for it is given r²SCAN+rVV10's in the fates. Those and the uptakes are a freshly dosed layer's, before any co-reactant. A star marks what is bound to the surface, and ·H a molecule or ligand that has taken up a hydrogen.", "rates": {"about": "Rates are by transition-state theory, from each named method's energies on r²SCAN+rVV10's structures, with a value for each temperature. The spread is the range of the methods' logarithms. rev-vdW-DF2 and optB88-vdW are close kin, so their agreement shows little. Gases are ideal, with their translation, rigid rotation, symmetry number and spin. Calculated vibrations are r²SCAN+rVV10's harmonic ones, of the whole molecule and of the surface's light atoms that it engages. A small imaginary one counts as real, and any under 50 cm⁻¹ is raised to that. Estimated vibrations come from a rule of ours, which turns a gas's rigid motions into soft vibrations and is fitted to calculated ones, so their prefactors are only typical ones. On 919 calculated states, most of them outside that fit, it misses the free energy's thermal part by 12% on average (about 13-fold in a rate at 280 °C), and by far more with bulky ligands, so it's shifted to match a like calculated state where there is one. For a bulky precursor that is bonded or reacting on an insulator's layer, that shift instead comes from fits of ours to how tightly its structure is held, made on about 4,000 calculated states. With each face left out in turn, they miss those states' thermal part by 5% on average (about threefold in a rate at 250 °C). They're less sure in the most crowded states, and at a top that is no saddle. On a conductor's layer the same fits are used, and are less sure, since they were made on insulators. They're corrected there by half of their mean miss on the clean face, for that precursor or else for others. Every site is taken to cover 0.2 nm², to match the calculated one, to ignore its neighbours and to trap each molecule that strikes it while it's empty. Desorption follows from that by detailed balance. “At once” marks a constant over kT/h, about 10¹³ s⁻¹, where this theory fails and no spread is given. A reaction's rate is how fast an unreacted site is converted for good, if that were its only reaction. A product can fall back until its by-product leaves, or until a further step uses it up, which is assumed to take a second. Only the time that a site spends unreacted is counted, so a rate can exceed that step's. A layer's group that leaves as a molecule counts as lost only once it's in the gas. An H atom that splits off an arriving molecule on a metal is assumed not to return. The rate includes the wait for a molecule, so it can't exceed the collisions, and methods that all reach that limit may still differ on the barrier. Tunnelling, other conformers and a weakly bound molecule's free gliding are left out, so the spread isn't the whole error. These are single steps on an ideal face, and not rates of growth.", "celsius": [150, 250, 350], "pressures_Pa": {"precursor": 10, "inhibitor": 100, "co-reactant": 100}}, "surfaces": {"W(110)": {"is": "bare W(110)", "work_function_eV": {"r²SCAN+rVV10": 4.99}}, "Si₃N₄": {"is": "amorphous Si₃N₄ with 4.3 NH₂ and 4.3 NH per nm²", "note": "This is one patch of 1.2 nm² of one glass, whose sites differ from each other and from other patches'. Its top has tetrahedra that share an edge, which may be unusually reactive.", "slab's_band_edges_from_the_vacuum_eV": {"r²SCAN+rVV10": {"highest_filled": -4.53, "lowest_empty": -0.76}, "HSE06-D3(BJ)": {"highest_filled": -5.15, "lowest_empty": -0.75}}}}, "precursor_on_the_clean_surfaces": {"W(110)": {"whole_molecule": {"held_by": "3 bonds between its Hf and the face's W and 3 bonds between its N and the face's W", "shortest_distances_Å": {"its Hf to the face's W": 2.97, "its N to the face's W": 2.3}, "its_most_stretched_bond": "Hf–N, by 7%", "bader_charge_of_the_bound_molecule_e": -0.37, "binding_energy_eV": {"r²SCAN+rVV10": -4.02, "rev-vdW-DF2": -3.41, "optB88-vdW": -3.36, "spread": "0.66 eV (16%)"}, "vibrations": "calculated", "desorption": {"log10_prefactor_per_second_at_250_C": 23.8, "log10_rate_constant_per_second": {"r²SCAN+rVV10": [-23.7, -14.6, -8.5], "rev-vdW-DF2": [-16.6, -8.8, -3.6], "optB88-vdW": [-15.9, -8.3, -3.2], "spread": [7.8, 6.3, 5.3]}}}, "fastest_reaction_by_r²SCAN+rVV10_at_250_C": {"equation": "Hf(NMe₂)₄ → C₈H₂₃HfN₄* + H*, by C–H scission", "sort": "scission of one of its C–H bonds", "lengths_at_its_top_Å": {"C–H, parting": 1.48}, "bader_charge_of_the_gas's_atoms_at_its_end_e": -1.24, "reaction_energy_eV": {"r²SCAN+rVV10": -4.89, "rev-vdW-DF2": -4.13, "optB88-vdW": -3.96, "spread": "0.93 eV (19%)"}, "vibrations": "calculated", "log10_prefactor_per_second_at_250_C": 13.2}, "other_reactions": [{"equation": "Hf(NMe₂)₄ → Hf(NMe₂)₃* + NMe₂*", "doubts": ["Some of these results are doubtful; see the notes after them."], "r²SCAN+rVV10": {"reaction_energy_eV": -4.24}, "notes_on_the_results": {"doubts": ["At 250 °C its product mostly falls back.", "One of its bonds parts where no saddle was located, so its saddle is that of another stage."]}}]}, "Si₃N₄": {"cell": "1.16 nm², 105 atoms before the gas, 1×1 k-points and 510 eV", "doubts": ["Some of these results are doubtful; see the notes after them."], "whole_molecule": {"held_by": "1 bond between its N and the face's Si and 2 bonds between its Hf and the face's N", "shortest_distances_Å": {"its N to the face's Si": 1.94, "its Hf to the face's N": 2.43}, "its_most_stretched_bond": "Hf–N, by 20%", "bader_charge_of_the_bound_molecule_e": -0.08, "binding_energy_eV": {"r²SCAN+rVV10": -1.25, "rev-vdW-DF2": -0.98, "optB88-vdW": -1.29, "HSE06-D3(BJ)": -1.34, "ωB97M-V": -1.46, "spread": "0.48 eV (38%)"}, "vibrations": "calculated", "desorption": {"log10_prefactor_per_second_at_250_C": 23.6, "log10_rate_constant_per_second": {"r²SCAN+rVV10": [10.5, 13.0, "at once"], "rev-vdW-DF2": ["at once", "at once", "at once"], "optB88-vdW": [9.9, 12.6, "at once"], "HSE06-D3(BJ)": [9.3, 12.1, "at once"], "ωB97M-V": [7.9, 10.9, 13.0]}}}, "fastest_reaction_by_r²SCAN+rVV10_at_250_C": {"equation": "N–H* + Hf(NMe₂)₄ → N–Hf(NMe₂)₃* + HNMe₂", "doubts": ["Some of these results are doubtful; see the notes after them."], "sort": "exchange of its NMe₂ with the face's N–H", "lengths_at_its_top_Å": {"N–H, parting": 1.32, "H–N, forming": 1.27, "Hf–N, forming": 2.56}, "reaction_energy_with_the_by_product_in_the_gas_eV": {"r²SCAN+rVV10": -0.33, "rev-vdW-DF2": -0.21, "optB88-vdW": -0.4, "HSE06-D3(BJ)": -0.52, "ωB97M-V": -0.39, "spread": "0.31 eV (94%)"}, "the_same_with_the_product_settled_to_a_lower_form_which_the_rates_do_not_use_eV": {"r²SCAN+rVV10": -1.11, "rev-vdW-DF2": -0.92, "optB88-vdW": -1.14, "HSE06-D3(BJ)": -1.28, "ωB97M-V": -1.27, "spread": "0.36 eV (32%)"}, "desorption_barrier_of_the_by_product_eV": {"r²SCAN+rVV10": 0.65, "rev-vdW-DF2": 0.51, "optB88-vdW": 0.64, "HSE06-D3(BJ)": 0.53, "ωB97M-V": 0.73, "spread": "0.22 eV (34%)"}, "vibrations": "calculated", "log10_prefactor_per_second_at_250_C": 13.1, "notes_on_the_results": {"doubts": ["A neighbouring proton served, and at the path's end its group hasn't got the reacting group's own in return.", "On its path the molecule comes near its periodic image, so the values include that contact."]}}, "other_reactions": [{"equation": "Hf(NMe₂)₄ → HfC₈H₂₄N₄*, with new covalent bonds, with further changes of bonds", "doubts": ["Some of these results are doubtful; see the notes after them."], "r²SCAN+rVV10": {"reaction_energy_eV": -2.14}, "notes_on_the_results": {"doubts": ["Bonds other than its own changed too, and the energies include that.", "Its reaction energy is that of a lower form of the product, to which no way was calculated."]}}], "notes_on_the_results": {"doubts": ["The bound molecule has a bond far longer than in the gas (Hf–N, by 20%), so it's only loosely called whole."]}}}, "inhibitor_on_the_clean_surfaces": {"W(110)": {"doubts": ["Some of these results are doubtful; see the notes after them."], "whole_molecule": {"held_by": "1 bond between its C and the face's W and 3 bonds between its O and the face's W", "shortest_distances_Å": {"its C to the face's W": 2.2, "its O to the face's W": 2.1}, "its_most_stretched_bond": "C–O, by 21%", "bader_charge_of_the_bound_molecule_e": -1.08, "binding_energy_eV": {"r²SCAN+rVV10": -2.26, "rev-vdW-DF2": -1.94, "optB88-vdW": -1.97, "spread": "0.32 eV (14%)"}, "vibrations": "calculated", "desorption": {"log10_prefactor_per_second_at_250_C": 18.9, "log10_rate_constant_per_second": {"r²SCAN+rVV10": [-7.8, -2.7, 0.8], "rev-vdW-DF2": [-3.9, 0.5, 3.4], "optB88-vdW": [-4.4, 0.1, 3.1], "spread": [3.9, 3.2, 2.6]}}}, "fastest_reaction_by_r²SCAN+rVV10_at_250_C": {"equation": "nPrCOOH → C₄H₇O* + O* + H*, in which further bonds part too", "doubts": ["Some of these results are doubtful; see the notes after them."], "sort": "scission of its O–H bond", "lengths_at_its_top_Å": {"O–H, parting": 1.23}, "bader_charge_of_the_gas's_atoms_at_its_end_e": -2.91, "vibrations": "calculated and estimated", "log10_prefactor_per_second_at_250_C": 13.3, "notes_on_the_results": {"doubts": ["Bonds other than its own changed too, and the energies include that.", "Its reaction energy is that of a lower form of the product, to which no way was calculated."]}}, "other_reactions": [{"equation": "nPrCOOH → C₄H₇O₂* + H*, by C–H scission", "doubts": ["Some of these results are doubtful; see the notes after them."], "notes_on_the_results": {"doubts": ["Its reaction energy is that of a lower form of the product, to which no way was calculated."]}}], "notes_on_the_results": {"doubts": ["The bound molecule has a bond far longer than in the gas (C–O, by 21%), so it's only loosely called whole."]}}, "Si₃N₄": {"cell": "1.16 nm², 105 atoms before the gas, 1×1 k-points and 540 eV", "whole_molecule": {"held_by": "1 hydrogen bond between its H and the face's N and 2 hydrogen bonds between its O and the face's H", "shortest_distances_Å": {"its H to the face's N": 1.56, "its O to the face's H": 1.89}, "its_most_stretched_bond": "O–H, by 8%", "bader_charge_of_the_bound_molecule_e": -0.11, "binding_energy_eV": {"r²SCAN+rVV10": -1.13, "rev-vdW-DF2": -1.03, "optB88-vdW": -1.18, "HSE06-D3(BJ)": -1.19, "ωB97M-V": -1.08, "spread": "0.16 eV (14%)"}, "vibrations": "calculated", "desorption": {"log10_prefactor_per_second_at_250_C": 18.2, "log10_rate_constant_per_second": {"r²SCAN+rVV10": [5.6, 8.0, 9.6], "rev-vdW-DF2": [6.8, 9.0, 10.4], "optB88-vdW": [4.9, 7.5, 9.2], "HSE06-D3(BJ)": [4.8, 7.4, 9.1], "ωB97M-V": [6.1, 8.5, 10.0], "spread": [2.0, 1.6, 1.3]}}}, "fastest_reaction_by_r²SCAN+rVV10_at_250_C": {"equation": "NH₂* + nPrCOOH → C₄H₇O₂* + NH₃", "sort": "condensation of its O–H with the face's N–H group", "lengths_at_its_top_Å": {"O–H, parting": 2.08, "Si–O, forming": 1.74}, "desorption_barrier_of_the_by_product_eV": {"r²SCAN+rVV10": 0.24, "rev-vdW-DF2": 0.18, "optB88-vdW": 0.22, "HSE06-D3(BJ)": 0.23, "ωB97M-V": 0.24, "spread": "0.06 eV (25%)"}, "vibrations": "calculated", "log10_prefactor_per_second_at_250_C": 13.1}, "other_reactions": [{"equation": "nPrCOOH → C₄H₇O₂* + H*, by O–H scission, opening one of the face's Si–N bonds", "notes_on_the_results": {"doubts": ["At 250 °C its product mostly falls back."]}}]}}, "inhibitor_layers": {"W(110)": {"form": "a layer of C₄H₇O and O from nPrCOOH, held by C–W and O–W bonds (nPrCOOH → C₄H₇O* + O* + ½ H₂)", "doubts": ["Some of these results are doubtful; see the notes after them."], "molecules_in_the_cell": 6, "molecules_per_nm2": 4.0, "height_Å": 5.9, "bonds_to_the_face_of_its_largest_fragment": {"C–W": {"for_each_molecule": 3.0, "mean_Å": 2.29}, "O–W": {"for_each_molecule": 2.3, "mean_Å": 2.17}}, "share_of_the_face_hidden_from_above": 0.94, "widest_opening_from_above_Å": 1.8, "widest_opening_with_one_missing_Å": 3.6, "energy_of_adding_the_first_eV": {"r²SCAN+rVV10": -4.24, "rev-vdW-DF2": -3.8, "optB88-vdW": -3.81, "spread": "0.44 eV (10%)"}, "loss_by_heat": {"equation": "C₄H₇O* → C₃H₇* + CO*", "doubts": ["An acid's layer on a metal may also decompose by C–O or C–H scission, which wasn't searched, and so may go far sooner than this.", "Some of these results are doubtful; see the notes after them."], "reaction_energy_eV": {"r²SCAN+rVV10": 1.71, "rev-vdW-DF2": 1.65, "optB88-vdW": 1.65, "spread": "0.06 eV (4%)"}, "vibrations": "calculated and estimated", "log10_rate_of_crossing_its_top_per_molecule_per_second": {"r²SCAN+rVV10": [-8.3, -4.2, -1.5], "rev-vdW-DF2": [-7.4, -3.5, -0.8], "optB88-vdW": [-7.5, -3.6, -0.9], "spread": [0.9, 0.7, 0.7]}, "notes_on_the_results": {"doubts": ["By r²SCAN+rVV10 at 250 °C its product mostly falls back, so its rate of crossing is an upper limit on its decomposing by this path.", "In C₄H₇O* → C₃H₇* + CO* nothing was followed to the gas. Its products lie where the path ended, which may be far above their lowest places. So the molecule may decompose nearly as fast as it crosses that top."]}}, "loss_by_H₂O": {"equation": "C₄H₇O* + H₂O → C₄H₈O + OH*", "doubts": ["Some of these results are doubtful; see the notes after them."], "note": "In r²SCAN+rVV10 its top is crossed far faster than this, and the rate is set by the escape of what leaves.", "reaction_energy_with_the_by_product_adsorbed_eV": {"r²SCAN+rVV10": -1.25, "rev-vdW-DF2": -1.06, "optB88-vdW": -1.11, "spread": "0.19 eV (15%)"}, "reaction_energy_with_the_by_product_in_the_gas_eV": {"r²SCAN+rVV10": 0.81, "rev-vdW-DF2": 0.77, "optB88-vdW": 0.79, "spread": "0.04 eV (5%)"}, "vibrations": "calculated", "log10_rate_per_molecule_per_second": {"r²SCAN+rVV10": [-4.8, -1.0, 0.2], "rev-vdW-DF2": [-2.5, -0.6, 0.5], "optB88-vdW": [-3.0, -0.8, 0.3], "spread": [2.3, 0.4, 0.3]}, "notes_on_the_results": {"doubts": ["The layer is crowded, in that its weakest molecule gains 1.5 eV less than a lone one in r²SCAN+rVV10. Any one molecule's loss can relieve that, so a fast loss may only thin the layer."]}}, "notes_on_the_results": {"doubts": ["A lone molecule's first product reacted further as DFT relaxed it, and the layer is of what it became. In a crowded layer that might not happen."]}}, "Si₃N₄": {"form": "a layer of C₄H₇O₂ from nPrCOOH, held by O–Si bonds, in place of some of the face's NH₂ (nPrCOOH + NH₂* → C₄H₇O₂* + NH₃)", "molecules_in_the_cell": 5, "molecules_per_nm2": 4.3, "height_Å": 4.5, "bonds_to_the_face": {"O–Si": {"for_each_molecule": 1.0, "mean_Å": 1.67}}, "hydrogen_bonds": {"the face's N–H to its O": {"for_each_molecule": 0.6, "mean_Å": 2.08}}, "share_of_the_face_hidden_from_above": 0.94, "widest_opening_from_above_Å": 1.7, "widest_opening_with_one_missing_Å": 3.1, "face's_protons_left_in_the_cell": {"N–H": 5}, "energy_of_adding_the_first_eV": {"r²SCAN+rVV10": -0.9, "rev-vdW-DF2": -0.82, "optB88-vdW": -0.98, "HSE06-D3(BJ)": -0.88, "ωB97M-V": -0.96, "spread": "0.16 eV (18%)"}, "loss_by_heat": {"equation": "C₄H₇O₂* + H* → C₃H₈ + CO₂*", "doubts": ["Some of these results are doubtful; see the notes after them."], "reaction_energy_with_the_by_product_in_the_gas_eV": {"r²SCAN+rVV10": 0.63, "rev-vdW-DF2": 0.49, "optB88-vdW": 0.7, "HSE06-D3(BJ)": 0.58, "ωB97M-V": 0.76, "spread": "0.27 eV (43%)"}, "vibrations": "calculated", "log10_rate_per_molecule_per_second": {"r²SCAN+rVV10": [-28.3, -20.3, -14.9], "rev-vdW-DF2": [-25.9, -18.4, -13.3], "optB88-vdW": [-27.0, -19.3, -14.1], "HSE06-D3(BJ)": [-30.1, -21.8, -16.2], "ωB97M-V": [-33.0, -24.2, -18.1], "spread": [7.1, 5.8, 4.8]}, "notes_on_the_results": {"doubts": ["The layer is crowded, in that its weakest molecule gains 0.3 eV less than a lone one in r²SCAN+rVV10. Any one molecule's loss can relieve that, so a fast loss may only thin the layer."]}}, "loss_by_H₂O": {"equation": "C₄H₇O₂* + H₂O → nPrCOOH + OH*", "doubts": ["Where a top has no imaginary vibration, its softest one is taken as the reaction's.", "Some of these results are doubtful; see the notes after them."], "reaction_energy_with_the_by_product_in_the_gas_eV": {"r²SCAN+rVV10": 0.15, "rev-vdW-DF2": 0.09, "optB88-vdW": 0.34, "HSE06-D3(BJ)": 0.1, "ωB97M-V": 0.3, "spread": "0.25 eV (167%)"}, "vibrations": "calculated", "log10_rate_per_molecule_per_second": {"r²SCAN+rVV10": [-2.4, -1.7, -1.2], "rev-vdW-DF2": [-2.6, -1.9, -1.4], "optB88-vdW": [-2.8, -2.1, -1.5], "HSE06-D3(BJ)": [-3.1, -2.3, -1.8], "ωB97M-V": [-4.0, -3.1, -2.4], "spread": [1.6, 1.4, 1.2]}, "notes_on_the_results": {"doubts": ["Another proposed path, which might be lower, came to nothing in DFT.", "A stretch of its way has no located saddle, and a higher one may lie there.", "Its top has no imaginary vibration among the atoms that were moved, so it's very flat, or needs more of the face to move.", "The layer is crowded, in that its weakest molecule gains 0.3 eV less than a lone one in r²SCAN+rVV10. Any one molecule's loss can relieve that, so a fast loss may only thin the layer."]}}}}, "precursor_on_a_full_layer": {"W(110)": {"cell": "1.48 nm², with 162 atoms in the slab and its layer, 2×2 k-points and a cutoff of 540 eV", "not_searched": ["The products of scission of its Hf–NMe₂ bond didn't keep their bonds as DFT relaxed them."], "whole_molecule": {"held_by": "no bond or hydrogen bond, going by distances", "shortest_distances_Å": {"its Hf to an inhibitor's H": 3.35}, "height_of_its_Hf_above_the_undisturbed_layer's_highest_heavy_atom_Å": 1.4, "bader_charge_of_the_bound_molecule_e": 0.03, "binding_energy_eV": {"r²SCAN+rVV10": -0.98, "rev-vdW-DF2": -0.78, "optB88-vdW": -1.2, "spread": "0.42 eV (43%)"}, "vibrations": "estimated", "desorption": {"log10_prefactor_per_second_at_250_C": 19.1, "log10_rate_constant_per_second": {"r²SCAN+rVV10": [8.8, 10.8, 12.1], "rev-vdW-DF2": [11.1, 12.7, "at once"], "optB88-vdW": [6.2, 8.7, 10.3], "spread": [4.9, 4.0, null]}}}, "fastest_reaction_by_r²SCAN+rVV10_at_250_C": {"equation": "Hf(NMe₂)₄ → C₈H₂₃HfN₄* + H*, by C–H scission", "doubts": ["Some of these results are doubtful; see the notes after them."], "sort": "scission of one of its C–H bonds", "lengths_at_its_top_Å": {"C–H, parting": 1.73}, "reaction_energy_eV": {"r²SCAN+rVV10": -0.27, "rev-vdW-DF2": -0.11, "optB88-vdW": -0.52, "spread": "0.41 eV (152%)"}, "vibrations": "estimated", "log10_prefactor_per_second_at_250_C": 10.9, "notes_on_the_results": {"doubts": ["By r²SCAN+rVV10 at 250 °C its H could return within a second, so its rate holds only if that H is carried off.", "Its saddle wasn't followed down to the reactants and the products.", "Its product has a HfC₈H₂₃N₄ with no bond to the face or the layer. Whether that would stay wasn't calculated."]}}}, "Si₃N₄": {"cell": "1.16 nm², with 155 atoms in the slab and its layer, 1×1 k-points and a cutoff of 540 eV", "not_searched": ["The clean face's reaction Hf(NMe₂)₄ → HfC₈H₂₄N₄*, with new covalent bonds, with further changes of bonds wasn't searched here."], "whole_molecule": {"held_by": "no bond or hydrogen bond, going by distances", "shortest_distances_Å": {"its Hf to an inhibitor's H": 3.34}, "height_of_its_Hf_above_the_undisturbed_layer's_highest_heavy_atom_Å": 2.2, "bader_charge_of_the_bound_molecule_e": 0.02, "binding_energy_eV": {"r²SCAN+rVV10": -0.73, "rev-vdW-DF2": -0.68, "optB88-vdW": -1.03, "HSE06-D3(BJ)": -0.78, "ωB97M-V": -0.81, "spread": "0.35 eV (48%)"}, "vibrations": "estimated", "desorption": {"log10_rate_constant_per_second": {"r²SCAN+rVV10": [11.7, "at once", "at once"], "rev-vdW-DF2": [12.3, "at once", "at once"], "optB88-vdW": [8.2, 10.3, 11.7], "HSE06-D3(BJ)": [11.2, 12.7, "at once"], "ωB97M-V": [10.7, 12.4, "at once"], "spread": [4.1, null, null]}}}}}, "precursor_on_a_layer_with_one_molecule_missing": {"W(110)": {"cell": "1.48 nm², with 149 atoms in the slab and its layer, 2×2 k-points and a cutoff of 540 eV", "not_searched": ["No further reaction was searched, since in the learned potential the precursor reacts freely with the face itself."], "whole_molecule": {"held_by": "no bond or hydrogen bond, going by distances", "shortest_distances_Å": {"its H to the face's W": 2.91}, "height_of_its_Hf_above_the_undisturbed_layer's_highest_heavy_atom_Å": 0.5, "bader_charge_of_the_bound_molecule_e": 0.05, "binding_energy_eV": {"r²SCAN+rVV10": -1.24, "rev-vdW-DF2": -1.09, "optB88-vdW": -1.52, "spread": "0.43 eV (35%)"}, "vibrations": "estimated", "desorption": {"log10_prefactor_per_second_at_250_C": 19.1, "log10_rate_constant_per_second": {"r²SCAN+rVV10": [5.7, 8.2, 10.0], "rev-vdW-DF2": [7.5, 9.7, 11.2], "optB88-vdW": [2.3, 5.5, 7.7], "spread": [5.2, 4.2, 3.5]}}}, "fastest_reaction_by_r²SCAN+rVV10_at_250_C": {"equation": "Hf(NMe₂)₄ → C₈H₂₃HfN₄* + H*, by C–H scission", "doubts": ["Some of these results are doubtful; see the notes after them."], "sort": "scission of one of its C–H bonds", "lengths_at_its_top_Å": {"C–H, parting": 1.69}, "reaction_energy_eV": {"r²SCAN+rVV10": -1.73, "rev-vdW-DF2": -1.19, "optB88-vdW": -1.48, "spread": "0.54 eV (31%)"}, "vibrations": "estimated", "log10_prefactor_per_second_at_250_C": 12.0, "notes_on_the_results": {"doubts": ["By r²SCAN+rVV10 at 250 °C its H could return within a second, so its rate holds only if that H is carried off."]}}}, "Si₃N₄": {"cell": "1.16 nm², with 145 atoms in the slab and its layer, 1×1 k-points and a cutoff of 540 eV", "not_searched": ["The clean face's reaction Hf(NMe₂)₄ → HfC₈H₂₄N₄*, with new covalent bonds, with further changes of bonds wasn't searched here."], "whole_molecule": {"held_by": "no bond or hydrogen bond, going by distances", "shortest_distances_Å": {"its Hf to an inhibitor's H": 3.27}, "height_of_its_Hf_above_the_undisturbed_layer's_highest_heavy_atom_Å": 2.1, "bader_charge_of_the_bound_molecule_e": 0.03, "binding_energy_eV": {"r²SCAN+rVV10": -0.78, "rev-vdW-DF2": -0.67, "optB88-vdW": -0.97, "HSE06-D3(BJ)": -0.74, "ωB97M-V": -0.83, "spread": "0.30 eV (38%)"}, "vibrations": "estimated", "desorption": {"log10_prefactor_per_second_at_250_C": 19.1, "log10_rate_constant_per_second": {"r²SCAN+rVV10": [11.1, 12.7, "at once"], "rev-vdW-DF2": [12.5, "at once", "at once"], "optB88-vdW": [8.8, 10.8, 12.1], "HSE06-D3(BJ)": [11.6, "at once", "at once"], "ωB97M-V": [10.5, 12.2, "at once"], "spread": [3.7, null, null]}}}, "other_reactions": [{"equation": "[C₄H₇O₂]* + Hf(NMe₂)₄ → NMe₂* + [C₄H₇O₂]Hf(NMe₂)₃, where the inhibitor's group is in square brackets", "doubts": ["Its way in between the inhibitors wasn't followed all the way from the gas, and may have a higher point.", "Some of these results are doubtful; see the notes after them."], "notes_on_the_results": {"doubts": ["The surface without what leaves was built afresh from the undisturbed layer, which gave a lower form than the search's own. No path to that form was searched."]}}]}}, "comparison": {"about": "These are calculated steps on ideal slabs, and no forecast of whether or where a film grows, even where the methods agree. A rule that we built on such steps called 22 of 50 published cases of selective deposition rightly (44%), where always saying “no selectivity” gets 25. What follows comes from the same states as the rates above. The precursor's uptake is how often an empty site gains it for at least a second. Where the bound molecule stays that long, every collision is assumed to count, less any that a calculated saddle before that state turns back. Otherwise it's the collisions times the chance of its likeliest reaction that leaves its central atom there. It has a range where a product can fall back or carry that atom off, or where the whole molecule, if it ignored its neighbours, would fill most sites but leaves within a second, as the further step that uses that state up takes a second or no time. Where r²SCAN+rVV10 has a by-product leave within that second, its calculated exit is the further step, and gives no range. By our own criterion the inhibitor stays where a lone molecule takes the layer's form within 100 s at 100 Pa, and then can't return to the gas within a second. A form that loses an H to a metal, or an acidic one to a bare metallic nitride's N or a metal's adsorbed O (whose hop to the metal is assumed), stays instead unless it's over 0.2 eV uphill in free energy, with that H adsorbed or gone as H₂ at 0.1 Pa, and always where we lack the H's energy. The layer is then taken to be complete, unless heat removes one of its molecules, or takes one over the top of a scission on a metal (other than a β hydrogen's), within a second, which may only thin it, and the precursor then has no rate. Nor has it where a form that wouldn't last crosses such a top, or loses one of two fragments other than H, sooner than it returns to the gas. Otherwise, where no form stays the surface is taken to be clean, though a few molecules may still break there, and where only another form does, whose layer wasn't calculated, the precursor has no rate. A layer is full by our own cut-off on what a further molecule gains, and a missing molecule's site is as it was before the inhibitor came. Further bonds, cross-links and reactions of a molecule's leftover ligands are left out, and only a few sorts of loss were searched. A form that has given off a by-product is assumed not to return, though on a hydroxylated oxide it might, by taking a neighbouring OH's proton.", "the_inhibitor's_fate": {"W(110)": {"note": "These leave out a possible way of decomposing, which wasn't searched.", "r²SCAN+rVV10": ["stays as fragments", "stays as fragments", "stays as fragments"], "rev-vdW-DF2": ["stays as fragments", "stays as fragments", "stays as fragments"], "optB88-vdW": ["stays as fragments", "stays as fragments", "stays as fragments"]}, "Si₃N₄": {"r²SCAN+rVV10": ["stays", "stays", "stays"], "rev-vdW-DF2": ["stays", "stays", "stays"], "optB88-vdW": ["stays", "stays", "stays"], "HSE06-D3(BJ)": ["stays", "stays", "stays"], "ωB97M-V": ["stays", "stays", "stays"]}}, "log10_of_the_precursor's_uptake_on_W(110)_over_that_on_Si₃N₄": {"without the inhibitor": {"r²SCAN+rVV10": [0.8, 2.3, 3.5], "rev-vdW-DF2": [3.5, 4.9, 5.8], "optB88-vdW": [0.3, 1.9, 3.3], "spread": [3.2, 3.0, 2.5]}}, "at_250_C": {"the inhibitor": "By r²SCAN+rVV10, on W(110) the inhibitor stays as fragments, and on Si₃N₄ it stays. On W(110) H₂O removes a better-held molecule of the layer in about 10^1 s (C₄H₇O* + H₂O → C₄H₈O + OH*, +0.8 eV), which may only thin it, as it's crowded. What that leaves can differ from the calculated gap. On W(110) the layer is of what a lone molecule went on to become (nPrCOOH → C₄H₇O* + O* + ½ H₂) after scission of its O–H bond, which might not happen in a crowd. On W(110) one more molecule would still lower the free energy, by about 1.3 eV, so a real layer is probably denser, and may block better. On W(110) the layer may decompose far sooner than calculated, by a scission that wasn't searched. On Si₃N₄ H₂O removes a better-held molecule of the layer in very roughly 10^2 s (C₄H₇O₂* + H₂O → nPrCOOH + OH*, +0.1 eV), which may only thin it, as it's crowded. What that leaves can differ from the calculated gap.", "without the inhibitor": "By r²SCAN+rVV10, on W(110) the precursor binds by 4.0 eV and stays, and is assumed to be taken up at every collision, which is an upper limit, as any barrier on its way in is left out. On Si₃N₄ the precursor is taken up by reacting (N–H* + Hf(NMe₂)₄ → N–Hf(NMe₂)₃* + HNMe₂), at about 10^2 s⁻¹. Its calculated uptake is at least tenfold faster on W(110) by all 3 methods. It's over 1 s⁻¹ on both by r²SCAN+rVV10 and optB88-vdW."}}, "run_times": {"about": "Measured hours of all the calculations that this pair draws on, most of which other records share. A card is a GPU.", "programs": ["dft", "dft", "PET-MAD-S 1.6.0", "simple-dftd3 1.7"], "r²SCAN+rVV10": {"core_hours": 1568.59}, "rev-vdW-DF2": {"core_hours": 164.12}, "optB88-vdW": {"core_hours": 177.73}, "HSE06-D3(BJ)": {"core_hours": 50.47, "card_hours": 0.12}, "ωB97M-V": {"core_hours": 159.3, "card_hours": 0.2}, "searches, and other runs": {"core_hours": 734.92, "card_hours": 0.25}}}